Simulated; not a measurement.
{"formula": "Li8N2Te", "space_group": "I4_1md", "property": "point defect", "of": {"defect": "V on Li's site", "site": ["Li", "8b", 0, 0.1542, 0.1845]}, "method": {"name": "HSE06 supercell at one k-point, with the atoms held where r²SCAN left them after a search in PBEsol, and corrected for its size", "program": "VASP 6.6.1, with our DFT code for the band gap and the permittivities, and pydefect 0.10.1 for the correction", "known_error": "Twelve levels of V to Ni in five semiconductors, none an oxide or halide, lay 0.2 eV too near the valence band on average and up to 0.75."}, "notes": ["Where V has a partly filled d or f shell, its levels are less sure, since its structures and spins come from semilocal functionals, and a hybrid too can misplace such a shell.", "Only the nearest neighbours are listed, so longer bonds may be left out.", "The remaining notes are on the crystal's structure and ground state.", "The gap in r²SCAN is typically 20 to 30% too narrow, by our tests."], "caution": "Some of these results are doubtful; see the notes after them.", "structure": {"cell": {"a": 7.167, "c": 10.191}, "sites": [["Li", "4a", 0, 0, 0], ["Li", "4a", 0, 0, 0.4178], ["Li", "8b", 0, 0.1542, 0.1845], ["Li", "16c", 0.1861, 0.2456, 0.5476], ["N", "8b", 0, 0.269, 0.3759], ["Te", "4a", 0, 0, 0.7296]], "relaxed_in": "r²SCAN", "starting_structure": "a calculated one from the Materials Project"}, "values": {"host_band_gap_eV": 3.39, "stable_charges": [4, 3, 2, 1, 0, -1], "transition_levels": [{"charges": "+4/+3", "above_valence_band_eV": 0.39, "below_conduction_band_eV": 2.99}, {"charges": "+3/+2", "above_valence_band_eV": 0.99, "below_conduction_band_eV": 2.39}, {"charges": "+2/+1", "above_valence_band_eV": 1.93, "below_conduction_band_eV": 1.46}, {"charges": "+1/0", "above_valence_band_eV": 2.78, "below_conduction_band_eV": 0.61}, {"charges": "0/-1", "above_valence_band_eV": 3.25, "below_conduction_band_eV": 0.14}]}, "ground_state": {"method": "r²SCAN", "program": "our DFT code", "energy_above_hull_meV_per_atom": 0, "magnetic_order": "none"}, "notes_on_the_results": {"notes": ["Charges from +4 to −4 were calculated, in a supercell of 88 atoms whose images lie 10.1 Å apart. There, at one mean-value k-point, away from Γ, VASP relaxed 55 defect structures with PBEsol, and then, with r²SCAN, the best at each charge that the defect held. A relaxation stops, often at its first step in the second functional, once it is predicted to gain under 4 meV more in the first or 8 meV in the second, and that gain is counted. One that runs out of steps may have up to 50 meV left. The size correction (after Kumagai and Oba) uses a static permittivity of 14.9 to 15.2 by axis. Of three sites it is on the one that is lowest at a charge of +4, by 1.60 and 2.42 eV in PBEsol. Its other charges were started only there, and on another site its levels may differ. Of the four sites that Li has, only three were calculated.", "VASP then ran HSE06 on seven of the defect's structures and on the perfect cell, with the atoms held. Those are the states that were stable in r²SCAN or might become so, with any other spin that lay lowest in PBEsol but that neither of the two could hold, and the hybrid hasn't tested any other charge. The valence-band top is the perfect cell's highest level, moved by r²SCAN's step from its k-point to the true top, and the gap of 3.4 eV is HSE06's by our DFT code. These values leave out spin–orbit coupling, which narrows the ground state's gap by 0.04 eV.", "As the Fermi level rises through the gap, the defect's charge goes from +4 to +3, then +2, then +1, then 0, then −1. (+4/+3) lies 0.39 eV above the valence-band top and 2.99 eV below the conduction-band bottom. (+3/+2) lies 0.99 eV above the valence-band top and 2.39 eV below the conduction-band bottom. (+2/+1) lies 1.93 eV above the valence-band top and 1.46 eV below the conduction-band bottom. (+1/0) lies 2.78 eV above the valence-band top and 0.61 eV below the conduction-band bottom. (0/−1) lies 3.25 eV above the valence-band top and 0.14 eV below the conduction-band bottom.", "Counting from the valence-band top, the study from r²SCAN's energies, in the same gap, has (+4/+3) at 0.66 eV; (+3/+2) at 1.21 eV; (+2/+1) at 2.05 eV; (+1/0) at 2.75 eV; (0/−1) at 3.23 eV.", "At a charge of +4, it has 3 N at 1.79 Å, where Li had 3 N at 2.08 to 2.12 Å and 4 Li at 2.17 to 2.21 Å (of which 4 Li are now 2.51 to 2.54 Å away), and lies 0.4 Å off the site. At a charge of +3, with one unpaired electron and 78% of the atoms' spin on one V, it has 3 N at 1.83 Å, where Li had 3 N at 2.08 to 2.12 Å and 4 Li at 2.17 to 2.21 Å (of which 4 Li are now 2.43 to 2.51 Å away). At a charge of +2, with two unpaired electrons and 86% of the atoms' spin on one V, it has 3 N at 1.86 to 1.93 Å, where Li had 3 N at 2.08 to 2.12 Å and 4 Li at 2.17 to 2.21 Å (of which 4 Li are now 2.43 to 2.52 Å away). At a charge of +1, with three unpaired electrons and 88% of the atoms' spin on one V, it has 3 N at 1.96 to 2.03 Å and 1 Li at 2.38 Å, where Li had 3 N at 2.08 to 2.12 Å and 4 Li at 2.17 to 2.21 Å (of which 3 Li are now 2.45 Å away), and lies 0.3 Å off the site. At a charge of 0, with four unpaired electrons and 84% of the atoms' spin on one V, it has 3 N at 2.01 to 2.26 Å and 1 Li at 2.39 Å, where Li had 3 N at 2.08 to 2.12 Å and 4 Li at 2.17 to 2.21 Å (of which 3 Li are now 2.47 Å away), and lies 0.3 Å off the site.", "In r²SCAN another spin lay about as low at a charge of +2, +1 and −1. The hybrid may not have been run with that spin, so such a charge may be more stable than it seems here.", "HSE06 often makes so wide a gap too narrow, by a few tenths of an eV or, in the widest, by over 2 eV, so levels may lie further from one edge or both than is given, and one just inside the true gap may be missed."]}, "run_times": {"this_property": ["Our DFT code, r²SCAN single point (22 atoms, 75 k-points): 12 s on 4 vCPUs (AMD EPYC).", "Our DFT code, HSE06 single point with band energies (22 atoms, 75 k-points, bands at 4 k-points): 1.8 min on 16 vCPUs (AMD EPYC).", "Our DFT code, r²SCAN single point with band energies (22 atoms, 75 k-points, bands at 4 k-points): 11 s on 4 vCPUs (AMD EPYC).", "Our DFT code, r²SCAN DFPT Γ-point phonons, permittivity and Born charges with their ground state (22 atoms, 75 k-points, further k-points of its own for the field's response): 39 s on 16 vCPUs (AMD EPYC).", "pydefect, finite-size charge corrections, 69 runs: 1 to 3 s each on 4 vCPUs, summing to 2.7 min.", "Its runs, timed or not, include those on the perfect crystal, and the semilocal search for the defect's structures."]}}